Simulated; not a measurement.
{"material": "amorphous Si₆₅Al₂₂Y₁₃ oxynitride with 48% N", "family": "silicate glasses and oxynitrides", "design": {"base": "Si", "second": "Al", "second_percent": 22, "third": "Y", "third_percent": 13, "fourth": null, "fourth_percent": 0, "nitrogen": 48}, "nominal_atomic_percent": {"Al": 8.9, "N": 28.58, "O": 30.96, "Si": 26.3, "Y": 5.26}, "method": "One cell of this glass, which learned potentials quenched from the melt and DFT then relaxed. One cell's values scatter about the glass's. Springs kept the hot anions from pairing. So fast a quench leaves more disorder than a real glass has, and the composition may really crystallise or unmix. VASP then calculated the cells in r²SCAN+rVV10 at one k-point, without spin. A cell counts as relaxed if no force is over 0.15 eV/Å. A learned potential proposes how the ions follow a strain or a field, and directions in which it slides are pinned. That can leave one cell's modulus a fifth too high. The moduli are Voigt's averages, an upper bound. Neighbours are counted within 1.32 times the cation's usual distance to its three nearest anions, and their means are over the cations. The mean bond length averages each kind of bond's median. The formation energy is from the elements' crystals and molecules, whose runs had their own cutoff and k-meshes, with no correction. The electrons' responses are plain r²SCAN's. The spectrum is of independent electrons on a finer mesh, with the empty bands raised by HSE06's shift. Tauc's line is fitted where α is 30,000 to 200,000 per cm, and no gap is given where it ends well below the cells' lowest transitions. The index is at 633 nm, from ε∞ in a finite field, with that spectrum's dispersion.", "check_against_measurements": {"summary": "Against measurements on dense films and bulk glasses of oxides and oxynitrides, this method's mean error, and its root-mean-square error in a change, were: density 1% low and 5% (45 cases); Young's modulus 18% low and 21% (29 cases); index 1% high and 3% (34 cases); dielectric constant κ 3% low and 37% (76 cases); Tauc gap 13% low and 23% (31 cases, and 1 with no value). Over amorphous materials of all sorts, they were 1% high and 2% for 50 bond lengths, and 1% high and 13% for 53 coordination numbers. No formation energy or thermal conductivity was compared.", "properties": {"density": {"bar": "met", "least_change_taken_as_resolved": "12%"}, "Young's modulus": {"bar": "missed, with an error in a change of 21% (23% among films), against a bar of 11% and 64% for predicting no change", "least_change_taken_as_resolved": "26%"}, "refractive index": {"bar": "missed, with an error in a change of 4.1% among films, against a bar of 3.5% and 19% for predicting no change", "least_change_taken_as_resolved": "7%"}, "dielectric constant κ": {"bar": "missed, with an error in a change of 37% (45% among films), against a bar of 15% and 90% for predicting no change", "least_change_taken_as_resolved": "45%"}, "Tauc gap": {"bar": "missed, with an error in a change of 23%, against a bar of 9% and 39% for predicting no change", "least_change_taken_as_resolved": "26%"}, "mean bond length": {"bar": "missed, with an error in a change of 2.7% among films, against a bar of 2% and 22% for predicting no change", "least_change_taken_as_resolved": "4%"}, "mean coordination number": {"bar": "missed, with an error in a change of 13% (15% among films), against a bar of 10% and 69% for predicting no change", "least_change_taken_as_resolved": "17%"}}}, "atoms_in_the_cell": {"Al": 9, "N": 28, "O": 31, "Si": 26, "Y": 5}, "density_g_per_cm3": 3.24, "youngs_modulus_gpa": 160.391, "mean_coordination": 4.3, "mean_bond_length_angstrom": 1.839, "formation_energy_ev_per_atom": -2.185, "static_dielectric_constant": 8.625, "refractive_index": 1.859, "tauc_gap_ev": 4.732, "bulk_modulus_gpa": 111.254, "shear_modulus_gpa": 63.661, "electronic_dielectric_constant": 3.374, "hse06_gap_between_levels_at_gamma_ev": 4.235, "failures": [], "structure_from_the_learned_potential": {"cubic_cell_side_angstrom": 10.598, "positions_angstrom": {"Al": [[0.498, 3.324, 5.519], [8.925, 6.181, 10.019], [6.477, 2.583, 8.953], [10.467, 9.946, 2.527], [5.909, 5.888, 2.773], [9.285, 3.479, 8.061], [9.048, 4.986, 2.42], [2.658, 1.242, 1.361], [4.704, 7.815, 8.4]], "N": [[9.82, 6.956, 8.679], [2.388, 5.509, 0.131], [0.008, 8.928, 6.778], [2.511, 1.525, 7.643], [9.982, 2.387, 4.346], [3.036, 3.989, 8.594], [6.607, 5.697, 5.488], [0.381, 3.439, 7.348], [10.166, 3.73, 1.825], [2.779, 6.122, 2.729], [4.881, 5.995, 8.867], [5.937, 3.803, 10.251], [1.46, 7.695, 4.584], [2.279, 10.232, 5.845], [5.695, 3.473, 7.349], [8.195, 2.157, 8.723], [3.07, 10.543, 10.546], [7.897, 10.513, 10.463], [5.543, 9.281, 9.319], [3.542, 2.922, 0.896], [9.044, 6.373, 1.244], [8.022, 9.48, 7.782], [5.119, 6.061, 1.122], [9.421, 6.274, 3.9], [6.605, 2.903, 5.012], [6.165, 2.187, 2.12], [7.142, 7.256, 3.352], [10.316, 0.213, 8.845]], "O": [[3.255, 7.962, 0.72], [9.537, 0.773, 6.393], [4.987, 4.359, 3.391], [8.383, 7.614, 5.998], [8.381, 4.294, 6.813], [1.278, 3.102, 10.004], [0.015, 6.315, 6.321], [4.441, 7.015, 4.462], [4.207, 1.68, 5.439], [6.145, 0.813, 6.923], [5.718, 10.085, 3.865], [9.617, 0.876, 2.347], [9.084, 8.926, 2.351], [9.821, 1.887, 0.158], [1.151, 8.584, 9.988], [3.44, 8.866, 3.151], [1.032, 4.794, 4.549], [3.002, 8.102, 8.159], [1.393, 2.052, 2.317], [9.591, 4.407, 9.742], [1.994, 2.484, 5.095], [7.358, 4.534, 2.875], [1.346, 9.817, 1.709], [3.608, 0.822, 2.755], [5.392, 1.354, 10.153], [5.423, 7.85, 6.72], [4.077, 5.416, 6.442], [5.289, 9.972, 1.39], [7.232, 6.21, 9.821], [0.049, 10.138, 4.312], [8.091, 0.152, 4.382]], "Si": [[4.789, 10.363, 10.436], [4.422, 4.693, 7.893], [3.405, 6.38, 1.172], [5.12, 6.516, 5.828], [5.843, 5.535, 10.232], [5.275, 2.667, 0.727], [7.897, 6.635, 4.779], [4.46, 10.082, 2.89], [1.053, 9.232, 5.395], [9.569, 10.169, 7.518], [9.493, 0.814, 4.801], [6.933, 4.159, 6.174], [7.213, 9.654, 9.217], [5.579, 2.072, 6.142], [1.753, 2.903, 8.138], [8.648, 7.389, 2.476], [9.036, 0.981, 9.655], [2.695, 1.256, 5.973], [2.76, 3.958, 10.323], [2.169, 9.136, 0.483], [2.981, 7.432, 3.741], [0.401, 6.291, 4.752], [6.293, 3.317, 3.359], [10.338, 3.382, 0.17], [10.419, 2.282, 2.7], [9.695, 7.448, 7.118]], "Y": [[7.344, 0.146, 2.227], [6.73, 9.632, 5.834], [1.517, 6.699, 8.944], [1.83, 10.062, 8.276], [2.786, 3.847, 3.272]]}}, "structure_relaxed_by_dft": {"cubic_cell_side_angstrom": 10.572, "positions_angstrom": {"Al": [[0.477, 3.319, 5.511], [8.904, 6.181, 10.002], [6.454, 2.563, 8.927], [10.445, 9.942, 2.515], [5.837, 5.915, 2.824], [9.271, 3.495, 8.054], [9.024, 4.98, 2.414], [2.629, 1.216, 1.357], [4.689, 7.792, 8.367]], "N": [[9.783, 6.955, 8.66], [2.36, 5.483, 0.129], [0.018, 8.911, 6.754], [2.515, 1.516, 7.621], [9.925, 2.403, 4.333], [3.039, 3.972, 8.571], [6.588, 5.678, 5.469], [0.387, 3.439, 7.34], [10.162, 3.744, 1.823], [2.741, 6.081, 2.722], [4.874, 5.986, 8.842], [5.91, 3.792, 10.217], [1.461, 7.672, 4.572], [2.316, 10.196, 5.805], [5.686, 3.477, 7.325], [8.181, 2.16, 8.702], [3.072, 10.504, 10.508], [7.884, 10.48, 10.442], [5.535, 9.237, 9.296], [3.532, 2.896, 0.893], [9.042, 6.374, 1.243], [8.007, 9.473, 7.757], [5.092, 6.037, 1.137], [9.403, 6.263, 3.894], [6.621, 2.886, 5.004], [6.162, 2.18, 2.115], [7.123, 7.263, 3.354], [10.304, 0.224, 8.833]], "O": [[3.241, 7.933, 0.73], [9.541, 0.779, 6.378], [4.971, 4.334, 3.408], [8.361, 7.598, 5.992], [8.381, 4.305, 6.791], [1.282, 3.081, 9.975], [0.024, 6.302, 6.312], [4.471, 6.956, 4.385], [4.19, 1.737, 5.397], [6.079, 0.803, 6.921], [5.697, 10.065, 3.867], [9.574, 0.884, 2.356], [9.074, 8.913, 2.352], [9.789, 1.895, 0.173], [1.146, 8.549, 9.956], [3.431, 8.833, 3.149], [1.036, 4.776, 4.55], [2.987, 8.066, 8.124], [1.378, 2.032, 2.314], [9.587, 4.413, 9.72], [1.957, 2.46, 5.08], [7.345, 4.536, 2.882], [1.35, 9.818, 1.693], [3.593, 0.819, 2.748], [5.39, 1.341, 10.129], [5.383, 7.833, 6.678], [4.042, 5.406, 6.413], [5.276, 9.934, 1.39], [7.212, 6.205, 9.821], [0.062, 10.131, 4.297], [8.065, 0.136, 4.386]], "Si": [[4.788, 10.328, 10.405], [4.412, 4.687, 7.869], [3.379, 6.347, 1.171], [5.102, 6.488, 5.795], [5.82, 5.526, 10.221], [5.265, 2.66, 0.731], [7.881, 6.623, 4.767], [4.443, 10.053, 2.889], [1.068, 9.215, 5.374], [9.558, 10.153, 7.502], [9.465, 0.819, 4.785], [6.933, 4.149, 6.158], [7.203, 9.623, 9.193], [5.565, 2.077, 6.122], [1.754, 2.889, 8.122], [8.623, 7.383, 2.469], [9.018, 0.982, 9.64], [2.696, 1.251, 5.948], [2.765, 3.938, 10.3], [2.163, 9.106, 0.472], [2.967, 7.395, 3.718], [0.405, 6.273, 4.74], [6.294, 3.311, 3.354], [10.327, 3.384, 0.176], [10.382, 2.293, 2.692], [9.674, 7.436, 7.099]], "Y": [[7.324, 0.138, 2.227], [6.697, 9.609, 5.823], [1.499, 6.664, 8.901], [1.838, 10.033, 8.248], [2.788, 3.8, 3.286]]}}, "run_times": ["melt and quench on the learned potential PET-MAD-S 1.6 (with VASP's single points, to correct its pressure), 6 runs (99 to 104 atoms): 5,403 to 7,793 s each on 4 vCPUs (AMD EPYC).", "r²SCAN+rVV10 relaxation in VASP, 6 runs (99 to 104 atoms): 174 to 366 s each on 16 vCPUs (AMD EPYC, Intel Xeon).", "r²SCAN response to a field in VASP, 4 runs (99 to 104 atoms): 520 to 1,455 s each on 16 vCPUs (AMD EPYC, Intel Xeon).", "r²SCAN+rVV10 force constants in VASP, 4 runs (99 to 104 atoms): 359 to 580 s each on 16 vCPUs (AMD EPYC, Intel Xeon).", "r²SCAN+rVV10 elastic constants in VASP, 6 runs (99 to 104 atoms): 588 to 870 s each on 16 vCPUs (AMD EPYC, Intel Xeon).", "HSE06 levels in VASP, 4 runs (99 to 104 atoms): 107 to 165 s each on 16 vCPUs (AMD EPYC, Intel Xeon).", "r²SCAN optical spectrum in VASP, 4 runs (99 to 104 atoms): 422 to 810 s each on 16 vCPUs (AMD EPYC, Intel Xeon)."]}